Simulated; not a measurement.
{"formula": "LiInTeSe", "space_group": "Cc", "property": "band gap", "method": {"name": "HSE06, without phonons or spin–orbit coupling, but for the values that name the coupling", "program": "dft", "known_error": "In our tests on 150 semiconductors to which it gave 1 to 4 eV, HSE06 missed the measured gap by 0.3 eV on average, and was up to about 1 eV too narrow in ionic ones."}, "notes": ["The change that spin–orbit coupling makes to the gap is from HSE06 made self-consistent with it.", "In our tests on 16 gaps under 4 eV, HSE06 with the coupling was 0.2 eV narrower than measured on average, and it can be 1 eV narrower in an ionic crystal."], "values": {"band_gap_eV": 2.26, "gap_type": "direct", "valence_top_at": "Γ", "conduction_bottom_at": "Γ", "least_direct_gap_eV": 2.26, "band_gap_with_spin_orbit_eV": 2.1, "least_direct_gap_with_spin_orbit_eV": 2.1}, "structure": {"cell": {"a": 8.766, "b": 8.769, "c": 7.408, "beta": 125.15}, "sites": [["Li", "4a", 0, 0.145, 0], ["In", "4a", 0.0274, 0.3822, 0.5004], ["Te", "4a", 0.1392, 0.117, 0.7511], ["Se", "4a", 0.1472, 0.3748, 0.2497]], "relaxed_in": "r²SCAN+rVV10", "starting_structure": "a calculated one from the Open Quantum Materials Database"}, "ground_state": {"method": "r²SCAN+rVV10", "program": "dft", "energy_above_hull_meV_per_atom": 7, "band_gap_eV": 1.85, "band_gap_with_spin_orbit_eV": 1.71, "magnetic_order": "none"}, "run_times": {"this_property": ["HSE06 single point with band energies, 2 runs (8 atoms): 16 s (16 k-points, bands at 1 k-point) and 21 s (45 k-points, bands at 4 k-points) on 16 vCPUs (Intel Xeon).", "HSE06+SOC single point with band energies (8 atoms, 16 k-points, bands at 1 k-point): 94 s on 16 vCPUs (AMD EPYC).", "Together these used 35 vCPU-minutes."]}}